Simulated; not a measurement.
{"property": "binding energies and charge levels of a defect pair", "host": "silicon", "formula": "Si", "space_group": "Fd-3m", "defect": "Bi on a site of Si next to Pt on a site of Si", "symbol": "Bi_Si–Pt_Si", "method": "The defects' values and the gaps are calculated by DFT, and not measured. The main ones are the hybrid HSE06's, with r²SCAN's beside them where those were obtained. The program is the DFT code, a plane-wave PAW code, at 420 eV, with one mean-value k-point in each supercell. In every functional the cell is held at r²SCAN's lattice, and the host's sites and the distances between them are r²SCAN's. At each charge r²SCAN relaxed many starts in the small cell (sites, bonds made or broken, spins and random moves), and the best of those in the main cell. HSE06 then relaxed the best few at the charges that might be stable, with further starts where a carrier might settle on one atom. In the main cell the lowest states' energies add r²SCAN's change from that k-point to a 2×2×2 mesh. Charged cells have Kumagai and Oba's correction (Phys. Rev. B 89, 195205), by our own code, with the static permittivity. Band edges are the perfect crystal's in the same functional, a hybrid's from a coarse mesh plus r²SCAN's change to a fine one, and they aren't shifted to the measured gap. A state of the pair counts only if its parts' own sites are within 1.33 times the shortest distance between such sites, or a guest that has left its site is itself that near. A charge that had seemed stable with them further apart had a second search, for nearest pairs alone. Some of the pair's states weren't run in the large cell. As a check of the size, r²SCAN's lowest structures were relaxed again in the large cell. There is no spin–orbit coupling, dispersion term or vibrational energy. Each run's spin is collinear and fixed. Open shells with no net spin were tried only on dangling bonds in a covalent crystal, or where some moments had turned over by themselves. Holes on separate anions were mostly tried only with parallel spins, so their net spin is undecided.", "known_error": "Against 60 measured levels of pairs, most of them in Si and none a deep one in an oxide, this method's HSE06 missed by 0.09 eV on average and by at most 0.42, so close levels or spins may be in the wrong order, and 14 of the 60 came out metastable or at or beyond a band's edge. Against 18 measured binding energies HSE06 missed by 0.21 eV on average and by at most 0.74, nearly always binding too strongly. Other functionals' values weren't checked against measurements. Levels in wide-gap oxides and nitrides are probably less sure, since they move with the share of exact exchange. The large cell moved about 95% of r²SCAN's levels and bindings by 0.09 eV or less, though it tends to move a layered host's further. Searching 61 defects again, with three times the random moves, found a lower state in HSE06 for 5 of them, by 0.2 to 0.5 eV, and at 7 of 183 stable charges.", "definitions": "The two parts are nearest neighbours of their kinds of site, and an interstitial lies beside its partner or on an atom beside it. A binding energy is the separate parts' energy less the pair's, so it's positive where they attract. At a fixed charge the parts share it in the cheapest way that their counted states allow, which may leave a hole (h⁺) or an electron (e⁻) to the crystal. At a given Fermi level each has its own stable charge, and electrons come and go at that level. A neutral defect is the lowest of its neutral state and its charged ones with their carriers given to the crystal, at the band's edge or self-trapped. Each charge has the lowest sites, shape and spin that were found for it, so a level may join states on unlike sites. Levels are thermodynamic. Stable charges, structures and unlabelled values are HSE06's. A level at or just beyond an edge is of a localised state, and may lie inside the real gap, above all where HSE06's is too narrow. Another functional's values are for the same charges, from its own valence band, and may lie outside its own gap. They're left out where no such state was obtained in it, or its lowest isn't counted. A state isn't counted if a carrier has over 30% of its weight spread on the far half of the atoms, so shallow, hydrogen-like levels are missing, and such a donor or acceptor shows as charged across the gap. Nor is one in which the host breaks down at an extreme charge, by joining its anions with more holes than the parts bring or by further atoms leaving their sites, though most that have a milder charge's shape do count, as do most pairs with v_O at +2. Such states weren't searched in full. Where a note says that a state is so much lower as another defect, with its parts further apart or in a distorted cell, that is before any charge correction. A state's energy is its cell's less the perfect cell's, with its electrons exchanged at the valence band's top and no reservoir for its atoms. Its nearest atoms are in Å from its middle. An atom's moment is the spin in its share of the cell, which can be a neighbour's dangling bond's. A small v is a vacancy.", "notes_with_values_in_HSE06_unless_they_name_another_method": ["Some of these results are doubtful; see the notes after them."], "band_gap_eV": {"HSE06": 1.14, "r2SCAN": 0.77}, "binding_energies": {"at_fixed_charge": [{"reaction": "Bi_Si(+1) + Pt_Si(0) → Bi_Si–Pt_Si(+1)", "binding_eV": {"HSE06": 0.11, "r2SCAN": 0.08, "r2SCAN_in_the_large_cell": 0.08}}, {"reaction": "Bi_Si(+1) + Pt_Si(-1) → Bi_Si–Pt_Si(0)", "binding_eV": {"HSE06": 0.45, "r2SCAN": 0.4, "r2SCAN_in_the_large_cell": 0.42}}, {"reaction": "Bi_Si(0) + Pt_Si(-1) → Bi_Si–Pt_Si(-1)", "binding_eV": {"HSE06": 0.7}}], "by_fermi_level_in_HSE06": [{"fermi_level": "the valence band's top", "reaction": "Bi_Si(+1) + Pt_Si(+2) + 2 e⁻ → Bi_Si–Pt_Si(+1)", "binding_eV": {"HSE06": -0.33}}, {"fermi_level": "mid-gap", "reaction": "Bi_Si(+1) + Pt_Si(0) + e⁻ → Bi_Si–Pt_Si(0)", "binding_eV": {"HSE06": 0.18}}, {"fermi_level": "the conduction band's bottom", "reaction": "Bi_Si(0) + Pt_Si(-1) → Bi_Si–Pt_Si(-1)", "binding_eV": {"HSE06": 0.7}}], "between_neutral_defects_in_HSE06": {"binding_eV": {"HSE06": 0.71}, "with_their_carriers_in_the_crystal": []}}, "stable_charges_in_HSE06": [1, 0, -1], "charge_transition_levels": [{"transition": "(+1/0)", "above_valence_band_eV": {"HSE06": 0.5, "r2SCAN": 0.3, "r2SCAN_in_the_large_cell": 0.33}, "below_conduction_band_in_HSE06_eV": 0.64}, {"transition": "(0/-1)", "above_valence_band_eV": {"HSE06": 0.86, "r2SCAN": 0.66}, "below_conduction_band_in_HSE06_eV": 0.29}], "levels_at_or_just_beyond_an_edge_in_HSE06": [{"transition": "(+2/+1)", "above_valence_band_eV": {"HSE06": -0.01, "r2SCAN": -0.07, "r2SCAN_in_the_large_cell": -0.03}, "below_conduction_band_in_HSE06_eV": 1.16}], "parts_alone": {"Bi_Si": {"stable_charges_in_HSE06": [1, 0], "charge_transition_levels": [{"transition": "(+1/0)", "above_valence_band_eV": {"HSE06": 1.1}, "below_conduction_band_in_HSE06_eV": 0.04}]}, "Pt_Si": {"stable_charges_in_HSE06": [2, 1, 0, -1], "charge_transition_levels": [{"transition": "(+2/+1)", "above_valence_band_eV": {"HSE06": 0.05, "r2SCAN": -0.06, "r2SCAN_in_the_large_cell": -0.04}, "below_conduction_band_in_HSE06_eV": 1.09}, {"transition": "(+1/0)", "above_valence_band_eV": {"HSE06": 0.38, "r2SCAN": 0.27, "r2SCAN_in_the_large_cell": 0.26}, "below_conduction_band_in_HSE06_eV": 0.76}, {"transition": "(0/-1)", "above_valence_band_eV": {"HSE06": 0.84, "r2SCAN": 0.63, "r2SCAN_in_the_large_cell": 0.67}, "below_conduction_band_in_HSE06_eV": 0.3}]}}, "states": [{"method": "HSE06, with r²SCAN's change to the finer mesh in its energy", "charge": 3, "stable_for_fermi_levels_eV": null, "net_spin_μB": 0, "structure": "One Bi lies on a 4-fold site of Si, with 3 Si at 2.63 to 2.64 Å and 1 Pt at 2.65 Å. One Pt lies on a 4-fold site of Si, with 3 Si at 2.36 Å and 1 Bi at 2.65 Å. Those two atoms are 2.65 Å apart.", "energy_eV": {"HSE06": -23651.354}, "of_which_Kumagai_Oba_correction_eV": 1.128}, {"method": "HSE06, with r²SCAN's change to the finer mesh in its energy", "charge": 2, "stable_for_fermi_levels_eV": null, "net_spin_μB": 1, "structure": "One Bi lies on a 4-fold site of Si, with 3 Si at 2.61 to 2.64 Å and 1 Pt at 2.64 Å. One Pt lies on a 4-fold site of Si, with 3 Si at 2.35 Å and 1 Bi at 2.64 Å. Those two atoms are 2.64 Å apart. Its largest moments, in μB, are 0.23 on Pt and 0.23 on Si.", "energy_eV": {"HSE06": -23651.561}, "of_which_Kumagai_Oba_correction_eV": 0.579}, {"method": "HSE06, with r²SCAN's change to the finer mesh in its energy", "charge": 1, "stable_for_fermi_levels_eV": [0.0, 0.5], "net_spin_μB": 0, "structure": "One Bi lies on a 4-fold site of Si, with 3 Si at 2.56 to 2.64 Å and 1 Pt at 2.61 Å. One Pt lies on a 4-fold site of Si, with 3 Si at 2.30 to 2.34 Å and 1 Bi at 2.61 Å. Those two atoms are 2.61 Å apart.", "energy_eV": {"HSE06": -23651.573}, "of_which_Kumagai_Oba_correction_eV": 0.199, "nearest_atoms": ["Bi 0.58 -0.82 0.82", "Pt -0.58 0.82 -0.82", "Si 0.56 2.24 -2.23", "Si -2.01 -0.57 -2.04", "Si -2.01 2.04 0.58", "Si -0.86 -2.31 2.31", "Si 2.17 0.80 2.17", "Si 2.17 -2.17 -0.79"], "next_state_found": {"method": "HSE06, with r²SCAN's change to the finer mesh in its energy", "higher_by_eV": {"HSE06": 0.06}, "net_spin_μB": 2, "structure": "One Bi lies on a 4-fold site of Si, with 3 Si at 2.62 Å and 1 Pt at 2.65 Å. One Pt lies 0.30 Å from a 4-fold site of Si, with 3 Si at 2.33 to 2.34 Å and 1 Bi at 2.65 Å. Those two atoms are 2.65 Å apart. Its largest moments, in μB, are 0.45 on Pt, 0.25 on Si, 0.19 on Bi, 0.12 on Si and 0.11 on Si."}}, {"method": "HSE06, with r²SCAN's change to the finer mesh in its energy", "charge": 0, "stable_for_fermi_levels_eV": [0.5, 0.86], "net_spin_μB": 1, "structure": "One Bi lies on a 4-fold site of Si, with 3 Si at 2.62 to 2.63 Å and 1 Pt at 2.65 Å. One Pt lies 0.42 Å from a 4-fold site of Si, with 3 Si at 2.31 to 2.33 Å and 1 Bi at 2.65 Å. Those two atoms are 2.65 Å apart. Its largest moments, in μB, are 0.27 on Pt and 0.15 on Bi.", "energy_eV": {"HSE06": -23651.073}, "of_which_Kumagai_Oba_correction_eV": 0, "nearest_atoms": ["Bi 0.71 -0.79 0.80", "Pt -0.71 0.79 -0.80", "Si -2.11 -0.79 -1.73", "Si -2.09 1.75 0.78", "Si 0.92 1.98 -1.95", "Si 2.27 0.64 2.35", "Si 2.27 -2.34 -0.63", "Si -0.74 -2.34 2.35"], "next_state_found": {"method": "HSE06, with r²SCAN's change to the finer mesh in its energy", "higher_by_eV": {"HSE06": 0.04}, "net_spin_μB": 1, "structure": "One Bi lies on a 4-fold site of Si, with 3 Si at 2.59 to 2.60 Å and 1 Pt at 2.62 Å. One Pt lies on a 4-fold site of Si, with 3 Si at 2.30 to 2.32 Å and 1 Bi at 2.62 Å. Those two atoms are 2.62 Å apart. Its largest moments, in μB, are 0.23 on Pt, 0.19 on Si and 0.14 on Si."}}, {"method": "HSE06, with r²SCAN's change to the finer mesh in its energy", "charge": -1, "stable_for_fermi_levels_eV": [0.86, 1.14], "net_spin_μB": 0, "structure": "One Pt lies 0.49 Å from a 4-fold site of Si, with 3 Si at 2.29 to 2.30 Å and 1 Bi at 2.66 Å. One Bi lies on a 4-fold site of Si, with 3 Si at 2.62 Å and 1 Pt at 2.66 Å. Those two atoms are 2.66 Å apart.", "energy_eV": {"HSE06": -23650.215}, "of_which_Kumagai_Oba_correction_eV": -0.009, "nearest_atoms": ["Pt 0.73 0.84 -0.73", "Bi -0.73 -0.84 0.73", "Si 1.90 -0.75 -1.90", "Si -0.85 1.72 -2.14", "Si 2.14 1.72 0.85", "Si -2.32 0.50 2.32", "Si -2.31 -2.43 -0.65", "Si 0.65 -2.43 2.31"], "next_state_found": {"method": "HSE06, with r²SCAN's change to the finer mesh in its energy", "higher_by_eV": {"HSE06": 0.19}, "net_spin_μB": 2, "structure": "One Pt lies 0.44 Å from a 4-fold site of Si, with 3 Si at 2.31 Å and 1 Bi at 2.63 Å. One Bi lies on a 4-fold site of Si, with 3 Si at 2.62 to 2.63 Å and 1 Pt at 2.63 Å. Those two atoms are 2.63 Å apart. Its largest moments, in μB, are 0.52 on Pt, 0.20 on Si, 0.20 on Si and 0.13 on Bi."}}, {"method": "HSE06, with r²SCAN's change to the finer mesh in its energy", "charge": -2, "stable_for_fermi_levels_eV": null, "net_spin_μB": 1, "structure": "One Bi lies on a 4-fold site of Si, with 3 Si at 2.63 to 2.64 Å and 1 Pt at 2.66 Å. One Pt lies 0.56 Å from a 4-fold site of Si, with 3 Si at 2.29 to 2.30 Å and 1 Bi at 2.66 Å. Those two atoms are 2.66 Å apart. Its largest moments, in μB, are 0.24 on Pt and 0.17 on Si.", "energy_eV": {"HSE06": -23648.796}, "of_which_Kumagai_Oba_correction_eV": 0.17}, {"method": "HSE06, with r²SCAN's change to the finer mesh in its energy", "charge": -3, "stable_for_fermi_levels_eV": null, "net_spin_μB": 0, "structure": "One Bi lies 0.35 Å from a 4-fold site of Si, with 3 Si at 2.66 Å and 1 Pt at 2.67 Å. One Pt lies 0.66 Å from a 4-fold site of Si, with 3 Si at 2.28 to 2.29 Å and 1 Bi at 2.67 Å. Those two atoms are 2.67 Å apart.", "energy_eV": {"HSE06": -23647.059}, "of_which_Kumagai_Oba_correction_eV": 0.529}], "search": {"charges_tried": [-3, -2, -1, 0, 1, 2, 3, 4, 5], "r2SCAN_relaxations_in_the_small_cell": 497, "r2SCAN_relaxations_in_the_main_cell": 40, "HSE06_relaxations": 24}, "host_crystal": {"lattice": "relaxed in r²SCAN", "primitive_cell_Å": ["0.0000 2.7221 -2.7221", "-2.7221 -2.7221 0.0000", "0.0000 2.7221 2.7221"], "atoms_Å": ["Si -2.0415 0.6805 -2.0416", "Si -0.6805 2.0416 2.0416"], "static_permittivity_in_r2SCAN_xx_yy_zz": [11.7, 11.7, 11.7], "supercells": {"small": {"atoms": 64, "nearest_image_Å": 10.9}, "main": {"atoms": 216, "nearest_image_Å": 16.3, "matrix": [[-3, -6, -3], [-3, 0, 3], [-3, 0, -3]], "k_point": [0.23, -0.23, -0.25]}, "large": {"atoms": 512, "nearest_image_Å": 21.8}}}, "notes_on_the_results": {"notes_with_values_in_HSE06_unless_they_name_another_method": ["Bi_Si–Pt_Si(+1) has another spin within 0.1 eV, so its spin is undecided.", "Bi_Si–Pt_Si(0) has another spin within 0.1 eV, so its spin is undecided.", "Bi_Si–Pt_Si(-2) was, in r²SCAN, 0.22 eV lower with its parts further apart, which isn't counted.", "Bi_Si–Pt_Si(-2) was, in HSE06, 0.25 eV lower with its parts further apart, which isn't counted.", "Bi_Si–Pt_Si(-3) was, in r²SCAN, 0.29 eV lower with its parts further apart, which isn't counted.", "Bi_Si–Pt_Si(-3) was, in HSE06, 0.45 eV lower with its parts further apart, which isn't counted.", "Pt_Si(0) has another spin within 0.1 eV, so its spin is undecided.", "Pt_Si(-1) has another spin within 0.1 eV, so its spin is undecided."]}, "run_times": ["search of many r²SCAN relaxations, four at a time, in the small cell, 15 runs (64 atoms): 387 to 2,059 s each on 16 vCPUs (AMD EPYC, Intel Xeon).", "r²SCAN relaxation, in the main cell, 43 runs: 70 to 833 s each on 8 vCPUs (AMD EPYC, Intel Xeon).", "HSE06 band edges, in the primitive cell (2 atoms): 7 s on 32 vCPUs (AMD EPYC).", "r²SCAN band edges, in the primitive cell, 2 runs (2 atoms): 6 to 14 s each on 32 vCPUs (AMD EPYC).", "HSE06 relaxation, in the main cell, 23 runs: 7 to 31 s each on one H100.", "r²SCAN single point, in the main cell on 2×2×2 k-points, 40 runs: 87 to 559 s each on 16 vCPUs (AMD EPYC, Intel Xeon).", "r²SCAN single point, in the main cell, 17 runs: 57 to 379 s each on 8 vCPUs (AMD EPYC, Intel Xeon).", "r²SCAN relaxation, in the large cell: 113 s on 32 vCPUs (AMD EPYC).", "r²SCAN relaxation, in the large cell, 5 runs: 11 to 25 s each on one H100.", "r²SCAN relaxation, in the main cell: 113 s on 16 vCPUs (Intel Xeon).", "HSE06 relaxation, in the main cell, 2 runs: 819 to 886 s each on 16 vCPUs (Intel Xeon)."]}